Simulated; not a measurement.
{"series": "Cr in place of Si at the dislocations of 4H-SiC", "what_changes": "the dislocation", "about": "These values are gathered from the members' own records, and the series may have further members that aren't given here. A pair of members is compared in the methods that have both. The methods disagree on it if two put it in opposite orders, each by more than any stated margin, and it's otherwise too close to tell if one is within that margin. Signs are counted likewise. A percentage is null where the mean size is within the margin. Agreement between methods doesn't show that they're right.", "quantities": [{"quantity": "the binding energy at the best place found, with the Fermi level at mid-gap unless a note says otherwise, in eV (positive for attraction)", "methods_and_checks": ["Plane-wave PAW DFT, on periodic arrays of dislocations 1 to 4 nm apart. r²SCAN relaxed the structures, and the other methods are single points. This kind of calculation missed its small check against measurements. In Si, r²SCAN binds neutral O 44% and neutral B 90% more strongly than measured, and neutral Au 53% more weakly, though measurements average over sites. A weaker check of sites, mostly against images of nitride alloys, passed with 9 of 10: in eight cases in GaN, AlN and diamond (four from one experiment) r²SCAN puts the solute on the observed side of the core, as its size alone would, and in GaN it picks the dislocation that gathers more Al, but not the one that gathers more Mg. Binding energies in other hosts, and the charge levels, are unchecked."], "members": [{"member": "basal 30° Shockley partial (C core)", "note": "Its charge is −1 at the core and 0 in the perfect crystal.", "r²SCAN": 0.4, "HSE06": 0.57, "dielectric-dependent r²SCAN hybrid": 0.58}, {"member": "basal 30° Shockley partial (Si core)", "r²SCAN": 0.48, "HSE06": 0.43, "dielectric-dependent r²SCAN hybrid": 0.45}, {"member": "basal 90° Shockley partial (C core; double period)", "r²SCAN": 0.7, "HSE06": 0.7, "dielectric-dependent r²SCAN hybrid": 0.7}, {"member": "basal 90° Shockley partial (C core; single period)", "r²SCAN": 0.99, "HSE06": 1.0, "dielectric-dependent r²SCAN hybrid": 0.99}, {"member": "basal 90° Shockley partial (Si core; double period)", "r²SCAN": 0.62, "HSE06": 0.62, "dielectric-dependent r²SCAN hybrid": 0.6}, {"member": "basal 90° Shockley partial (Si core; single period)", "r²SCAN": 0.99, "HSE06": 1.02, "dielectric-dependent r²SCAN hybrid": 1.04}, {"member": "Frank partial of vacancy type (C core)", "r²SCAN": 1.55, "HSE06": 1.54, "dielectric-dependent r²SCAN hybrid": 1.57}, {"member": "Frank partial of vacancy type (Si core)", "note": "Its charge is −1 at the core and 0 in the perfect crystal. Its record lists doubts.", "r²SCAN": 1.26, "HSE06": 1.35, "dielectric-dependent r²SCAN hybrid": 1.4}, {"member": "threading edge (a-type) dislocation", "note": "Its charge is −1 at the core and 0 in the perfect crystal. In r²SCAN the clean cell would itself take up charge at that Fermi level, so the neutral line isn't the true reference there. Its record lists other doubts.", "r²SCAN": 2.27, "HSE06": 2.52, "dielectric-dependent r²SCAN hybrid": 2.55}], "agreement": {"margin": 0.03, "all methods": {"on_each_member's_sign": {"agree": 9, "disagree": 0}, "on_each_pair's_order": {"agree": 33, "disagree": 1, "too_close_to_tell": 2}}, "HSE06 against r²SCAN": {"on_each_member's_sign": {"agree": 9, "disagree": 0}, "on_each_pair's_order": {"agree": 34, "disagree": 1, "too_close_to_tell": 1}, "mean_difference": 0.0544, "mean_absolute_difference_as_percent_of_the_mean_size": 6.6, "mean_absolute_difference_in_changes_between_members_as_percent_of_their_mean_size": 15.9}, "dielectric-dependent r²SCAN hybrid against r²SCAN": {"on_each_member's_sign": {"agree": 9, "disagree": 0}, "on_each_pair's_order": {"agree": 33, "disagree": 1, "too_close_to_tell": 2}, "mean_difference": 0.0689, "mean_absolute_difference_as_percent_of_the_mean_size": 7.8, "mean_absolute_difference_in_changes_between_members_as_percent_of_their_mean_size": 17.7}}}]}